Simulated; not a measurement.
{"formula": "BiSe2", "space_group": "P1", "property": "Bader charges", "method": {"name": "r²SCAN+rVV10, with Bader's analysis of the density", "program": "our DFT code", "known_error": "In our tests on over 100 crystals, our DFT code's and VASP's mean charges of an element differed by 0.01 e in the median, and by about 0.3 e at most, in perchlorates, where our DFT code's match a calculation with all the electrons."}, "notes": ["Sites are numbered by element in the order of the structure's list, and are given only where an element's atoms differ by 0.05 e or more.", "A Bader charge is not an oxidation state: in a salt it's usually smaller, and in an alloy it also counts how the atoms share the space.", "Our own script averages the atoms' charges, and gives any maximum of the density on a bond between two like atoms of a non-metal or metalloid to those atoms.", "The values leave out spin–orbit coupling.", "The remaining notes are on the crystal's structure and ground state.", "Without spin–orbit coupling, the gap in r²SCAN+rVV10 of a compound of Pb, Bi or Po can be far wider than the real one, as it is in PbTe and Bi₂Te₃.", "With spin–orbit coupling a gap in r²SCAN+rVV10 is usually too narrow, so it needn't be nearer the real one than the gap without."], "caution": "The crystal's structure or ground state is in some doubt; see the notes after the results.", "structure": {"cell": {"a": 4.104, "b": 5.724, "c": 8.148, "alpha": 107.3, "beta": 90.48, "gamma": 89.92}, "sites": [["Bi", "1a", 0, 0, 0], ["Bi", "1a", 0.0078, 0.274, 0.5758], ["Se", "1a", 0.0612, 0.4965, 0.9145], ["Se", "1a", 0.5008, 0.9578, 0.6961], ["Se", "1a", 0.5038, 0.0323, 0.2367], ["Se", "1a", 0.5047, 0.5655, 0.4781]], "relaxed_in": "r²SCAN+rVV10", "starting_structure": "a calculated one from the Alexandria database"}, "values": {"mean_charges_e": {"Bi": 1.11, "Se": -0.56}, "charges_of_unlike_sites_e": {"Se1": -0.69, "Se2": -0.52, "Se3": -0.72, "Se4": -0.29}, "mean_basin_volumes_Å3": {"Bi": 25.4, "Se": 32.9}}, "ground_state": {"method": "r²SCAN+rVV10", "program": "our DFT code", "energy_above_hull_meV_per_atom": 104, "magnetic_order": "none"}, "notes_on_the_results": {"notes": ["The remaining notes are on the crystal's structure and ground state.", "Another structure of this formula, one from the Materials Project in space group C2/m, lies 88 meV per atom below the crystal."]}, "run_times": {"this_property": ["Our DFT code, r²SCAN+rVV10 single point with Bader charges (6 atoms, 224 k-points): 17 s on 16 vCPUs (AMD EPYC)."]}}